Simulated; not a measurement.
{"formula": "Au3InAl", "space_group": "P2_1/m", "property": "optical response and colour of a metal", "method": {"name": "r²SCAN", "program": "dft", "known_error": "In our tests on 21 metals, its reflectance near 633 nm missed the measured one by 4 percentage points in the median, but by 19 to 28 in copper, TiN and AuAl₂, and in an earlier test by 38 in VN."}, "notes": ["The spectrum is that of independent particles, without local fields or spin–orbit coupling. The free electrons' damping isn't calculated, but taken as 0.1 eV. The transitions between bands are smeared by 0.1 eV, and their lifetimes, which would smooth peaks and dips, are left out.", "A reflectance is a flat surface's at normal incidence, and the colour is that of its mirror reflection in daylight. They and ε are means over polarisations. The film is free-standing and has that mean ε, and the sunlight is AM1.5G. The sphere is far smaller than the wavelength, and a value for a range is a mean over photon energy.", "r²SCAN puts the filled d bands of Au too high, so any transitions from them begin too low, in a true metal by some tenths of an eV.", "The lowest plasmon is taken as the first energy at which ε₁ rises through zero with an ε₂ under 2, or under 5 if that zero is sharp."], "values": {"unscreened_plasma_energy_of_free_electrons_eV": 6.75, "least_unscreened_plasma_energy_over_polarisations_eV": 6.35, "polarisation_of_plasmon_and_onset": "in the direction in which the crystal conducts best", "lowest_plasmon_eV": null, "interband_onset_eV": null, "reflectance_percent": {"450 nm": 75, "550 nm": 76, "633 nm": 77, "650 nm": 78}, "permittivity_at_633_nm": {"ε1": -22, "ε2": 19}, "interband_ε2": {"0.5 eV": 107, "0.75 eV": 90, "1 eV": 55, "1.25 eV": 35, "1.5 eV": 28, "2 eV": 17, "3 eV": 6.7, "5 eV": 3.8}, "plasmonic_quality_−ε1/ε2_at_633_nm": 1.2, "colour_CIELAB": {"L*": 90, "a*": 0, "b*": 1, "C*": 1}, "sunlight_absorbed_by_an_opaque_piece_percent": 20, "daylight_through_a_10_nm_film_percent": 21, "width_of_hyperbolic_range_eV": 0.0, "absorption_of_a_small_sphere_in_water_um2_per_um3": {"400 to 700 nm": 12, "700 to 1350 nm": 2.3}, "mean_interband_ε2_from_800_to_2500_nm": 60}, "structure": {"cell": {"a": 5.4, "b": 4.358, "c": 8.08, "beta": 90.77}, "sites": [["Au", "2e", 0.0521, 0.25, 0.2226], ["Au", "2e", 0.1569, 0.25, 0.5783], ["Au", "2e", 0.6584, 0.25, 0.9446], ["In", "2e", 0.5369, 0.25, 0.3392], ["Al", "2e", 0.1628, 0.25, 0.9023]], "relaxed_in": "r²SCAN", "starting_structure": "a calculated one from the Alexandria database"}, "ground_state": {"method": "r²SCAN", "program": "dft", "energy_above_hull_meV_per_atom": 48, "magnetic_order": "none"}, "notes_on_the_results": {"notes": ["The free electrons' plasma energy is 6.75 eV (7.2 along b, 6.6 at 30° from a and 6.3 at 31° from c). The plasmon is given for light polarised in the direction in which the crystal conducts best. That polarisation's ε₁ first rises through zero at 9.71 eV, but with an ε₂ of 2.4 that is too damped to count as a plasmon. With such a loss a zero counts only if its width is under a fifth of its energy, and this one's width is more than that energy. That polarisation has no plasmon up to 21 eV.", "For light polarised in the direction in which the crystal conducts best, the ε₂ of the transitions between bands is already over 1 at 0.3 eV, the lowest energy that is looked at, so no onset is given.", "At 633 nm, depending on the polarisation, the reflectance runs from 75 to 80%, a contrast of 5 points.", "The absorption of a small sphere of it in water has no strong, clear peak between 0.5 and 5 eV, but rises to 112 μm² per μm³ by 5 eV. The sphere's plasmon needs ε₁ near −3.5 and a small ε₂."]}, "run_times": {"this_property": ["r²SCAN single point with independent-particle optics (10 atoms, 300 k-points, 75-point k-mesh for the optics, 132 bands, k·p interpolation between the k-points): 2.1 min on 4 vCPUs (AMD EPYC)."]}}